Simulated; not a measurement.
{"formula": "LuSeCl", "space_group": "Pmmn", "property": "effective masses", "method": {"name": "r²SCAN+rVV10 without spin–orbit coupling or phonons, as the bare bands' conductivity masses, averaged over each edge's carriers at 300 K", "program": "The DFT code and BoltzTraP2 26.3.1", "known_error": "In our tests against HSE06 with spin–orbit coupling, r²SCAN's mean masses were 8% off for the electrons of 12 semiconductors and 13% off for the holes of nine, which were mostly too light."}, "notes": ["The layers lie in the ab plane.", "A carrier's mass is the harmonic mean over directions.", "The distance to the next band is the least at one k-point, among the states within 0.1 eV of the edge.", "Coordinates of k are in the reciprocal axes of the conventional cell.", "The remaining notes are on the crystal's structure and ground state.", "The gap in r²SCAN+rVV10 is typically 20 to 30% too narrow, by our tests."], "values": {"electron_mass_mₑ": 1.0, "electron_masses_by_direction_mₑ": {"along a": 0.84, "along b": 1.0, "along c": 1.4}, "electron_mass_within_layers_mₑ": 0.93, "electron_density_of_states_mass_mₑ": 2.1, "effective_density_of_conduction_states_at_300_K_per_cm3": 7.8e+19, "conduction_bottom_at": "near k = (0.46, 0, 0)", "distance_to_the_next_conduction_band_eV": 0.0, "hole_mass_mₑ": 0.64, "hole_masses_by_direction_mₑ": {"along a": 0.32, "along b": 0.68, "along c": 38}, "hole_mass_within_layers_mₑ": 0.43, "hole_density_of_states_mass_mₑ": 1.4, "effective_density_of_valence_states_at_300_K_per_cm3": 4.1e+19, "valence_top_at": "zone-boundary point k = (0, 0, 0.5)", "distance_to_the_next_valence_band_eV": 0.3}, "structure": {"origin_choice": 2, "cell": {"a": 3.914, "b": 5.509, "c": 7.504}, "sites": [["Lu", "2a", 0.25, 0.25, 0.1505], ["Se", "2b", 0.25, 0.75, 0.1169], ["Cl", "2b", 0.25, 0.75, 0.6215]], "relaxed_in": "r²SCAN+rVV10", "starting_structure": "a calculated one, made by putting other elements into a structure from the Materials Project or the Crystallography Open Database and relaxing it with the learned potential PET-OMat"}, "ground_state": {"method": "r²SCAN+rVV10", "program": "dft", "energy_above_hull_meV_per_atom": 7, "magnetic_order": "none"}, "run_times": {"this_property": ["r²SCAN+rVV10 single point with band energies, 2 runs (6 atoms, 48 k-points): 14 s (bands at 69 k-points) and 14 s (bands at 1 k-point) on 4 vCPUs (Intel Xeon).", "r²SCAN+rVV10 single point with band energies, 5 runs (6 atoms, 48 k-points): from 4 s (bands at 247 k-points) to 15 s (bands at 320 k-points) on 16 vCPUs, summing to 44 s.", "BoltzTraP2, band interpolation and Boltzmann transport (6 atoms, 4 bands, 777 irreducible k-points): 31 s on 4 vCPUs (AMD EPYC).", "Together these used 16 vCPU-minutes."]}}